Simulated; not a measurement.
{"series": "Permittivity and gap: anatase TiO₂ with 1 M for Ti and 1 W for Ti in 16 formula units, in the lowest arrangement found, stress-free", "what_changes": "M", "about": "These values are gathered from the members' own records, and the series may have further members that aren't given here. A pair of members is compared in the methods that have both. The methods disagree on it if two put it in opposite orders, each by more than any stated margin, and it's otherwise too close to tell if one is within that margin. Signs are counted likewise. A percentage is null where the mean size is within the margin. Agreement between methods doesn't show that they're right.", "quantities": [{"quantity": "1000 over the mean static permittivity", "methods_and_checks": ["DFT in VASP at 0 K, in small ordered cells, from structures that the learned potential PET-MAD proposed. Each functional has its own relaxations. A ferroelectric cell's permittivity is that of one frozen domain. So a dopant or strain that makes it more polar can lower it here, and yet raise it at room temperature, by bringing the Curie point nearer. No such permittivity has a check against measurements. Of the checks against measurements that bear on such cells, r²SCAN+rVV10 passed 1 and missed 3, as the members' records say. It missed the check of changes with doping and alloying. A doped cell is one arrangement in one shape of cell, either of which can decide the sign of a change."], "members": [{"member": "Be", "note": "By formal charges, its ions' shifts give a polarisation in µC/cm² of 6.4 in r²SCAN+rVV10, 6.2 in PBEsol and 6 in the LDA. Its own record lists a doubt.", "r²SCAN+rVV10": 22.7, "PBEsol": 20.5, "LDA": 24.2}, {"member": "Mg", "note": "As the cell repeats, its added Mg and W atoms form endless rows of sites under 4 Å apart. By formal charges, its ions' shifts give a polarisation in µC/cm² of 1.9 in r²SCAN+rVV10, 1.9 in PBEsol and 1.9 in the LDA.", "r²SCAN+rVV10": 22.1, "PBEsol": 19.4, "LDA": 24.0}, {"member": "Zn", "note": "As the cell repeats, its added Zn and W atoms form endless rows of sites under 4 Å apart. By formal charges, its ions' shifts give a polarisation in µC/cm² of 1.8 in r²SCAN+rVV10, 1.8 in PBEsol and 1.8 in the LDA.", "r²SCAN+rVV10": 21.1, "PBEsol": 18.3, "LDA": 23.4}], "agreement": {"margin": 0.4, "all methods": {"on_each_member's_sign": {"agree": 3, "disagree": 0}, "on_each_pair's_order": {"agree": 2, "disagree": 0, "too_close_to_tell": 1}}, "PBEsol against r²SCAN+rVV10": {"on_each_member's_sign": {"agree": 3, "disagree": 0}, "on_each_pair's_order": {"agree": 3, "disagree": 0}, "mean_difference": -2.57, "mean_absolute_difference_as_percent_of_the_mean_size": 11.7, "mean_absolute_difference_in_changes_between_members_as_percent_of_their_mean_size": 37.5}, "LDA against r²SCAN+rVV10": {"on_each_member's_sign": {"agree": 3, "disagree": 0}, "on_each_pair's_order": {"agree": 2, "disagree": 0, "too_close_to_tell": 1}, "mean_difference": 1.9, "mean_absolute_difference_as_percent_of_the_mean_size": 8.6, "mean_absolute_difference_in_changes_between_members_as_percent_of_their_mean_size": 50.0}}}, {"quantity": "the permittivity between fields of ±1 MV/cm along the most polarisable axis", "methods_and_checks": ["DFT in VASP at 0 K, in small ordered cells, from structures that the learned potential PET-MAD proposed. Each functional has its own relaxations. Of the checks against measurements that bear on such cells, r²SCAN+rVV10 passed none and missed 1, as the members' records say. A doped cell is one arrangement in one shape of cell, either of which can decide the sign of a change."], "members": [{"member": "Be", "note": "Its own record lists a doubt.", "r²SCAN+rVV10": 54.3, "PBEsol": 61.1, "LDA": 50.0}, {"member": "Mg", "note": "As the cell repeats, its added Mg and W atoms form endless rows of sites under 4 Å apart.", "r²SCAN+rVV10": 62.2, "PBEsol": 70.8, "LDA": 56.1}, {"member": "Zn", "note": "As the cell repeats, its added Zn and W atoms form endless rows of sites under 4 Å apart.", "r²SCAN+rVV10": 65.1, "PBEsol": 72.5, "LDA": 57.5}], "agreement": {"margin": 1.7, "all methods": {"on_each_member's_sign": {"agree": 3, "disagree": 0}, "on_each_pair's_order": {"agree": 2, "disagree": 0, "too_close_to_tell": 1}}, "PBEsol against r²SCAN+rVV10": {"on_each_member's_sign": {"agree": 3, "disagree": 0}, "on_each_pair's_order": {"agree": 2, "disagree": 0, "too_close_to_tell": 1}, "mean_difference": 7.6, "mean_absolute_difference_as_percent_of_the_mean_size": 12.6, "mean_absolute_difference_in_changes_between_members_as_percent_of_their_mean_size": 16.7}, "LDA against r²SCAN+rVV10": {"on_each_member's_sign": {"agree": 3, "disagree": 0}, "on_each_pair's_order": {"agree": 2, "disagree": 0, "too_close_to_tell": 1}, "mean_difference": -6.0, "mean_absolute_difference_as_percent_of_the_mean_size": 9.9, "mean_absolute_difference_in_changes_between_members_as_percent_of_their_mean_size": 30.6}}}, {"quantity": "the gap, in eV", "methods_and_checks": ["DFT in VASP at 0 K, in small ordered cells, from structures that the learned potential PET-MAD proposed. Each functional has its own relaxations, but for the hybrids and any G₀W₀, which are on the r²SCAN+rVV10 structures. Of the checks against measurements that bear on such cells, HSE06 passed 1 and missed none, as the members' records say. A doped cell is one arrangement in one shape of cell, either of which can decide the sign of a change."], "members": [{"member": "Be", "note": "Its own record lists a doubt.", "r²SCAN+rVV10": 2.48, "PBEsol": 2.08, "LDA": 2.03, "HSE06": 3.59, "dielectric-dependent hybrid": 3.5}, {"member": "Mg", "note": "As the cell repeats, its added Mg and W atoms form endless rows of sites under 4 Å apart.", "r²SCAN+rVV10": 2.58, "PBEsol": 2.19, "LDA": 2.16, "HSE06": 3.72, "dielectric-dependent hybrid": 3.61}, {"member": "Zn", "note": "As the cell repeats, its added Zn and W atoms form endless rows of sites under 4 Å apart.", "r²SCAN+rVV10": 2.34, "PBEsol": 1.98, "LDA": 1.89, "HSE06": 3.56, "dielectric-dependent hybrid": 3.41}], "agreement": {"margin": 0.02, "all methods": {"on_each_member's_sign": {"agree": 3, "disagree": 0}, "on_each_pair's_order": {"agree": 3, "disagree": 0}}, "PBEsol against r²SCAN+rVV10": {"on_each_member's_sign": {"agree": 3, "disagree": 0}, "on_each_pair's_order": {"agree": 3, "disagree": 0}, "mean_difference": -0.383, "mean_absolute_difference_as_percent_of_the_mean_size": 15.5, "mean_absolute_difference_in_changes_between_members_as_percent_of_their_mean_size": 16.7}, "LDA against r²SCAN+rVV10": {"on_each_member's_sign": {"agree": 3, "disagree": 0}, "on_each_pair's_order": {"agree": 3, "disagree": 0}, "mean_difference": -0.44, "mean_absolute_difference_as_percent_of_the_mean_size": 17.8, "mean_absolute_difference_in_changes_between_members_as_percent_of_their_mean_size": 12.5}, "HSE06 against r²SCAN+rVV10": {"on_each_member's_sign": {"agree": 3, "disagree": 0}, "on_each_pair's_order": {"agree": 3, "disagree": 0}, "mean_difference": 1.16, "mean_absolute_difference_as_percent_of_the_mean_size": 46.9, "mean_absolute_difference_in_changes_between_members_as_percent_of_their_mean_size": 45.8}, "dielectric-dependent hybrid against r²SCAN+rVV10": {"on_each_member's_sign": {"agree": 3, "disagree": 0}, "on_each_pair's_order": {"agree": 3, "disagree": 0}, "mean_difference": 1.04, "mean_absolute_difference_as_percent_of_the_mean_size": 42.2, "mean_absolute_difference_in_changes_between_members_as_percent_of_their_mean_size": 20.8}}}]}